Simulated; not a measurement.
{"formula": "C26H22Bi2Br6S4", "space_group": "P-1", "property": "Bader charges", "method": {"name": "r²SCAN+rVV10, with Bader's analysis of the density", "program": "our DFT code", "known_error": "In our tests on over 100 crystals, our DFT code's and VASP's mean charges of an element differed by 0.01 e in the median, and by about 0.3 e at most, in perchlorates, where our DFT code's match a calculation with all the electrons."}, "notes": ["Sites are numbered by element in the order of the structure's list, and are given only where an element's atoms differ by 0.05 e or more.", "A Bader charge is not an oxidation state: in a salt it's usually smaller, and in an alloy it also counts how the atoms share the space.", "Our own script averages the atoms' charges, and gives any maximum of the density on a bond between two like atoms of a non-metal or metalloid to those atoms.", "The values leave out spin–orbit coupling.", "The remaining notes are on the crystal's structure and ground state.", "Without spin–orbit coupling, the gap in r²SCAN+rVV10 of a compound of Pb, Bi or Po can be far wider than the real one, as it is in PbTe and Bi₂Te₃.", "With spin–orbit coupling a gap in r²SCAN+rVV10 is usually too narrow, so it needn't be nearer the real one than the gap without."], "values": {"mean_charges_e": {"C": -0.06, "Bi": 1.49, "H": 0.07, "S": 0.08, "Br": -0.55}, "charges_of_unlike_sites_e": {"C1": -0.01, "C2": -0.17, "C3": -0.02, "C4": -0.18, "C5": 0.1, "C6": -0.14, "C7": -0.14, "C8": 0.01, "C9": -0.2, "C10": 0.02, "C11": -0.01, "C12": 0.1, "C13": -0.19, "H1": 0.08, "H2": 0.07, "H3": 0.07, "H4": 0.06, "H5": 0.05, "H6": 0.11, "H7": 0.08, "H8": 0.07, "H9": 0.07, "H10": 0.09, "H11": 0.08, "S1": 0.11, "S2": 0.05}, "mean_basin_volumes_Å3": {"C": 11.0, "Bi": 22.0, "H": 6.7, "S": 21.9, "Br": 39.2}}, "structure": {"cell": {"a": 6.835, "b": 9.502, "c": 13.503, "alpha": 78.51, "beta": 89.01, "gamma": 71.33}, "sites": [["C", "2i", 0.0641, 0.4582, 0.1022], ["C", "2i", 0.1005, 0.0164, 0.1581], ["C", "2i", 0.0886, 0.5894, 0.9316], ["C", "2i", 0.1082, 0.1956, 0.7976], ["C", "2i", 0.1545, 0.5495, 0.0344], ["C", "2i", 0.1714, 0.308, 0.7339], ["C", "2i", 0.2054, 0.5241, 0.3726], ["C", "2i", 0.1936, 0.1393, 0.896], ["C", "2i", 0.3051, 0.6032, 0.0692], ["C", "2i", 0.3255, 0.3556, 0.7672], ["C", "2i", 0.3441, 0.1895, 0.9302], ["C", "2i", 0.4151, 0.2965, 0.8659], ["C", "2i", 0.4324, 0.6514, 0.0994], ["Bi", "2i", 0.2332, 1.0066, 0.5958], ["H", "2i", 0.0489, 0.902, 0.8715], ["H", "2i", 0.1137, 0.4266, 0.1816], ["H", "2i", 0.1626, 0.6553, 0.8783], ["H", "2i", 0.1883, 0.9641, 0.0993], ["H", "2i", 0.144, 0.0547, 0.946], ["H", "2i", 0.1904, 0.0718, 0.1929], ["H", "2i", 0.23, 0.4028, 0.3857], ["H", "2i", 0.2449, 0.5648, 0.2963], ["H", "2i", 0.2991, 0.548, 0.4274], ["H", "2i", 0.3727, 0.4422, 0.7175], ["H", "2i", 0.4078, 0.1469, 1.0075], ["S", "2i", 0.0709, 0.8691, 0.2566], ["S", "2i", 0.0653, 0.3785, 0.6083], ["Br", "2i", 0.0054, 0.8073, 0.6082], ["Br", "2i", 0.4569, 0.8295, 0.4587], ["Br", "2i", 0.4633, 0.8251, 0.7614]], "relaxed_in": "r²SCAN+rVV10", "starting_structure": "a measured one from the Crystallography Open Database"}, "ground_state": {"method": "r²SCAN+rVV10", "program": "our DFT code", "energy_above_hull_meV_per_atom": 176, "magnetic_order": "none"}, "run_times": {"this_property": ["Our DFT code, r²SCAN+rVV10 single point with Bader charges (60 atoms, 64 k-points): 48 s on 16 vCPUs (AMD EPYC)."]}}